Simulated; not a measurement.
{"formula": "Ca3YPt8", "space_group": "R3m", "property": "Bader charges", "method": {"name": "r²SCAN, with Bader's analysis of the density", "program": "our DFT code", "known_error": "In our tests on over 100 crystals, our DFT code's and VASP's mean charges of an element differed by 0.01 e in the median, and by about 0.3 e at most, in perchlorates, where our DFT code's match a calculation with all the electrons."}, "notes": ["A Bader charge is not an oxidation state: in a salt it's usually smaller, and in an alloy it also counts how the atoms share the space.", "Our own script averages the atoms' charges, and gives any maximum of the density on a bond between two like atoms of a non-metal or metalloid to those atoms.", "Electrons between the atoms, as in an electride, count as an atom's unless the density has a maximum there.", "The values leave out spin–orbit coupling."], "structure": {"cell": {"a": 5.41, "c": 26.5}, "sites": [["Ca", "3a", 0, 0, 0], ["Ca", "3a", 0, 0, 0.1239], ["Ca", "3a", 0, 0, 0.4957], ["Y", "3a", 0, 0, 0.6217], ["Pt", "3a", 0, 0, 0.3105], ["Pt", "3a", 0, 0, 0.8104], ["Pt", "9b", 0.1657, 0.8343, 0.8946], ["Pt", "9b", 0.1674, 0.8326, 0.3928]], "relaxed_in": "r²SCAN", "starting_structure": "a calculated one from the Alexandria database"}, "values": {"mean_charges_e": {"Ca": 1.41, "Y": 1.82, "Pt": -0.75}, "mean_basin_volumes_Å3": {"Ca": 12.7, "Y": 14.9, "Pt": 21.4}}, "ground_state": {"method": "r²SCAN", "program": "our DFT code", "energy_above_hull_meV_per_atom": 14, "magnetic_order": "none"}, "run_times": {"this_property": ["Our DFT code, r²SCAN single point with Bader charges (12 atoms, 500 k-points): 84 s on 4 vCPUs (Intel Xeon)."]}}